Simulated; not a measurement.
{"formula": "Cs3InO3", "space_group": "P2_1/c", "property": "lattice thermal conductivity", "of": {"temperature_K": 300}, "method": {"name": "the phonons' Boltzmann equation with three-phonon, four-phonon and isotope scattering, and wave-like tunnelling between branches, on forces from r²SCAN+rVV10", "program": "Our DFT code, phono3py 4.13 and FourPhonon 1.3, with our own scripts for the force constants", "known_error": "In our test of r²SCAN near 300 K on 7 crystals with such strongly damped phonons, it was typically a factor of 1.4 from the measured value, and mostly too low."}, "notes": ["The crystal is taken as perfectly ordered, and any mixing of its elements on one kind of site, as in a solid solution, would usually lower the conductivity, and greatly if their masses differ widely.", "The conductivity is a mean over directions, for the perfect lattice as it is at 0 K, whether or not that survives to this temperature.", "The force constants were fitted to the forces in 70 randomly displaced supercells, with Born charges found by perturbation theory in our DFT code with r²SCAN.", "The strongest bonds set the cubic forces' share, which says little of a loosely held atom.", "The carriers' medians are weighted by the heat that each mode carries, and that of the free path needn't be the product of the other two. These medians follow whichever modes still carry the heat, so more scattering can raise them.", "Branches are counted from the lowest at each wavevector.", "The phonons' mesh has 175 wavevectors, and a listed mode's share of the heat is that of all its equivalent wavevectors together. The modes nearest Γ also stand for the longer waves that the mesh misses, so their shares, and those of the lowest frequencies, depend on the mesh.", "Tunnelling between branches is in the conductivity, and is left out of the shares of the heat and of the medians.", "An element's sites are numbered in the order in which the structure lists them.", "Wavevectors q are in the reciprocal axes of the conventional cell.", "The remaining notes are on the crystal's structure and ground state.", "The gap in r²SCAN+rVV10 is typically 20 to 30% too narrow, by our tests."], "caution": "Some of these results are doubtful; see the notes after them.", "structure": {"cell": {"a": 8.149, "b": 7.226, "c": 11.713, "beta": 95.13}, "sites": [["Cs", "4e", 0.045, 0.1184, 0.1558], ["Cs", "4e", 0.3524, 0.1709, 0.9294], ["Cs", "4e", 0.3751, 0.6789, 0.8063], ["In", "4e", 0.1565, 0.5833, 0.0676], ["O", "4e", 0.0991, 0.0528, 0.4077], ["O", "4e", 0.2497, 0.6596, 0.5412], ["O", "4e", 0.2901, 0.0617, 0.6928]], "relaxed_in": "r²SCAN+rVV10", "starting_structure": "a calculated one from the Materials Project"}, "values": {"conductivity_W_per_m_K": 0.73, "conductivity_by_axis_W_per_m_K": {"a": 0.68, "b": 0.71, "c": 0.8}, "principal_conductivities_W_per_m_K": [0.66, 0.71, 0.83], "isotopically_pure_conductivity_W_per_m_K": 0.73, "conductivity_in_100_nm_grains_W_per_m_K": 0.65, "conductivity_by_axis_within_one_100_nm_grain_W_per_m_K": {"a": 0.63, "b": 0.63, "c": 0.69}, "frequency_below_which_heat_is_carried_in_100_nm_grains_cm-1": {"50%": 27, "90%": 162}, "percent_of_heat_by_the_lowest_three_branches_in_100_nm_grains": 60, "lattice_thermal_diffusivity_mm2_per_s": 0.48, "isochoric_heat_capacity_MJ_per_m3_K": 1.53, "heat_carriers": {"median_free_path_nm": 11, "median_speed_km_per_s": 1.4, "median_lifetime_ps": 7.8, "percent_of_heat_capacity_that_carries_half_the_heat": 0.75}, "frequency_below_which_heat_is_carried_cm-1": {"50%": 25, "90%": 106}, "percent_of_heat_by_frequency_cm-1": {"0 to 25": 48, "25 to 50": 29, "50 to 75": 9, "75 to 100": 4, "100 to 125": 1, "125 to 150": 0, "150 to 175": 1, "175 to 200": 1, "200 to 225": 1, "225 to 250": 1, "over 250": 4}, "percent_of_heat_by_branch": {"1": 23, "2": 24, "3": 19, "4": 3, "5": 2, "6": 1, "7 to 84": 27}, "modes_that_carry_the_most_heat": [{"branch": 3, "at": "q = (0, 0, 1/5)", "equivalent_wavevectors": 2, "frequency_cm-1": 19, "speed_km_per_s": 3.2, "lifetime_ps": 20, "percent_of_heat": 4.2}, {"branch": 3, "at": "q = (0, 1/7, 0)", "equivalent_wavevectors": 2, "frequency_cm-1": 19, "speed_km_per_s": 2.7, "lifetime_ps": 22, "percent_of_heat": 4.2}, {"branch": 3, "at": "q = (0, 1/7, 1/5)", "equivalent_wavevectors": 4, "frequency_cm-1": 26, "speed_km_per_s": 2.7, "lifetime_ps": 10, "percent_of_heat": 3.2}, {"branch": 1, "at": "q = (0, 0, 1/5)", "equivalent_wavevectors": 2, "frequency_cm-1": 9, "speed_km_per_s": 1.6, "lifetime_ps": 52, "percent_of_heat": 2.8}, {"branch": 3, "at": "q = (1/5, 0, 0)", "equivalent_wavevectors": 2, "frequency_cm-1": 25, "speed_km_per_s": 2.9, "lifetime_ps": 8.8, "percent_of_heat": 2.5}, {"branch": 2, "at": "q = (0, 0, 1/5)", "equivalent_wavevectors": 2, "frequency_cm-1": 10, "speed_km_per_s": 1.8, "lifetime_ps": 36, "percent_of_heat": 2.5}, {"branch": 2, "at": "q = (0, 1/7, 0)", "equivalent_wavevectors": 2, "frequency_cm-1": 11, "speed_km_per_s": 1.6, "lifetime_ps": 35, "percent_of_heat": 2.3}, {"branch": 2, "at": "q = (0, 1/7, 1/5)", "equivalent_wavevectors": 4, "frequency_cm-1": 14, "speed_km_per_s": 1.6, "lifetime_ps": 21, "percent_of_heat": 2.3}], "heat_capacity_weighted_anharmonic_linewidth_percent_of_frequency": 5.8, "cubic_forces_at_classical_thermal_displacements_percent_of_harmonic": 24, "four_phonon_percent_of_heat_carrying_phonons_scattering": 13, "tunnelling_percent_of_conductivity": 36}, "ground_state": {"method": "r²SCAN+rVV10", "program": "our DFT code", "energy_above_hull_meV_per_atom": 0, "magnetic_order": "none"}, "notes_on_the_results": {"notes": ["The direction of the lowest principal value lies 20° from a.", "The conductivity would be 10% higher without four-phonon scattering, and unchanged in the relaxation-time approximation.", "Our own correction for the longest sound waves, which phono3py's mesh samples poorly, gives 10% of the conductivity.", "The grains' walls are taken to scatter every phonon. The conductivity in grains includes 0.27 W/(m K) of tunnelling, which was calculated again with the walls' scattering added to the modes' widths. The values by axis within one grain include tunnelling.", "Tunnelling isn't calculated again for the mean values without four-phonon scattering and with one isotope of each element, but is held at 0.26 W/(m K).", "By the fitted force constants, the lowest optical mode at Γ is 36 cm⁻¹, with 90% of its kinetic energy on Cs (47% on Cs3 and 22% on Cs1); and the lowest mode of the waves that double the cell, at q = (1/2, 0, 0), is 15 cm⁻¹, moving the atoms mostly along b, with 71% of its kinetic energy on Cs (31% on Cs1 and 24% on Cs2) and 20% on In. Under 40 cm⁻¹ the fit can be off by tens of cm⁻¹, and can hide a weak instability. A mode can be low because its atoms are heavy, so these shares needn't show which atom is held most loosely.", "At 300 K its phonons are strongly damped. Heat then also shifts their frequencies, which is left out, and can change the value by a third or more.", "A separate calculation of its harmonic spectrum, by frozen waves, found no imaginary mode at its own wavevectors.", "The remaining notes are on the crystal's structure and ground state.", "An estimate puts this formula's other structure higher. It rests on a stored DFT result in ABINIT's r²SCAN, shifted by a fit to the scale of our DFT code's r²SCAN+rVV10. Only the shift depends on a structure that a learned potential relaxed."]}, "run_times": {"this_property": ["Drawing of randomly displaced supercells: 3 s on 4 vCPUs (AMD EPYC).", "Our DFT code, r²SCAN+rVV10 single point, 74 runs: from 8 s (84 atoms, 2 k-points) to 66 s (140 atoms, 2 k-points) on 16 vCPUs, summing to 30 min.", "Our DFT code, r²SCAN DFPT permittivity and Born charges with their ground state (28 atoms, 24 k-points, further k-points of its own for the field's response): 57 s on 16 vCPUs (Intel Xeon).", "phono3py and FourPhonon, phonon Boltzmann transport with three-phonon scattering and randomly sampled four-phonon processes, after a fit of force constants to given forces (28 atoms, 175 three-phonon q-points): 11 min on 16 vCPUs (AMD EPYC).", "Together these used 11 vCPU-hours."]}}